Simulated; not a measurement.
{"formula": "Rb2BeHfSe4", "space_group": "Fddd", "property": "electric field gradients and quadrupole couplings", "method": {"name": "r²SCAN+rVV10", "program": "dft", "known_error": "In our tests on 74 crystals, 83 quadrupole couplings of various elements lay typically 10% from the measured ones, and within 25% four times in five, though small ones can be far off."}, "notes": ["The gradients are for atoms at rest. Vzz is the tensor's principal value of largest size. A coupling is the size of eQVzz/h, for the isotope's tabulated quadrupole moment Q (Stone, IAEA, INDC(NDS)-0833, 2021).", "Spin–orbit coupling is left out, which can move the gradients at and beside Hf. In our tests it moved some heavy elements' by next to nothing, and Bi's in Bi₂Se₃ by over half.", "The remaining notes are on the crystal's structure and ground state.", "The gap in r²SCAN+rVV10 is typically 20 to 30% too narrow, by our tests."], "values": {"sites": {"Rb": {"Vzz_1e21_V_per_m2": 3.0, "asymmetry": 0.63, "Vzz_axis": "at 79° to its shortest bond (to Se)", "isotope": "87Rb", "quadrupole_coupling_size_MHz": 9.68, "highest_NQR_line_MHz": 5.16}, "Be": {"Vzz_1e21_V_per_m2": -0.088, "asymmetry": 0.01, "isotope": "9Be", "quadrupole_coupling_size_MHz": 0.112, "highest_NQR_line_MHz": 0.056}, "Hf": {"Vzz_1e21_V_per_m2": -12.4, "asymmetry": 0.46, "isotope": "177Hf", "quadrupole_coupling_size_MHz": 1010, "highest_NQR_line_MHz": 212}, "Se": {"Vzz_1e21_V_per_m2": 11.9, "asymmetry": 0.31}}}, "structure": {"origin_choice": 2, "cell": {"a": 5.822, "b": 13.837, "c": 24.781}, "sites": [["Rb", "16g", 0.125, 0.125, 0.447], ["Be", "8a", 0.125, 0.125, 0.125], ["Hf", "8b", 0.125, 0.125, 0.625], ["Se", "32h", 0.1005, 0.2775, 0.3214]], "relaxed_in": "r²SCAN+rVV10", "starting_structure": "a calculated one from the Alexandria database"}, "ground_state": {"method": "r²SCAN+rVV10", "program": "dft", "energy_above_hull_meV_per_atom": 64, "magnetic_order": "none"}, "run_times": {"this_property": ["r²SCAN+rVV10 single point with electric field gradients (16 atoms, 80 k-points): 15 s on 16 vCPUs (Intel Xeon)."]}}